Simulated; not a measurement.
{"material": "amorphous SiO₂/largely crystalline HfO₂ with an oxide layer of 50% Yb and 50% Zr, at 3.6×10¹⁴ cations/cm²", "family": "thinner and thicker dipole layers between amorphous silica and largely crystalline hafnia", "design": {"dopant": "Zr", "codopant": "Yb", "share": 50, "cations": 4}, "added_cations_1e14_per_cm2": {"Yb": 1.81, "Zr": 1.81}, "method": "Learned potentials made this structure. NEP89 quenched the two films, and PET-MAD relaxed them, and then, with every mass set to 25 u, melted the middle of the stack at 5000 K, held it at 3200 K for 4.5 ps, cooled it to 1400 K in 9 ps and then to 100 K, and relaxed it. r²SCAN in VASP at 420 eV (PAW, Γ point, dipole correction) then relaxed it for up to 12 steps, towards 0.12 eV/Å. Atoms tagged 0 stayed where the potentials put them, and those tagged 2 moved as one body. A threshold shift is the vacuum step of a blank, which is the same stack with a layer of HfO₂, less this stack's. The learned potential is poor for open 4f shells, so it melted Lu in place of Yb, and only the DFT relaxation tells the two apart. There Yb is trivalent, with its 4f electrons held in the core, so their levels are left out of the gap. Our DFT code has no PAW file of Eu, Gd or Yb with 4f in the core, so VASP calculated these cells. The undoped ones are our DFT code's. The blank's layer has as many cations as this one. What HSE06 adds to the blank is taken from a blank with eight. No cell was tested for whether bonds still join the silica to the hafnia.", "check_against_measurements": "At this dose the method failed its check. With La, Al and Y, mean shifts from the blank were 0.165 V off, where predicting no shift gives 0.166, though the three came out in the measured order. From the stack with no layer, which wasn't the check's zero, they were 0.05 V off. The measured values were interpolated or scaled from other doses, and the other elements and quantities are unchecked at this one. No measured shift was compared for Yb. No measured shift was compared for Zr.", "limits": "There is no silicon channel, gate metal or fixed charge, and the layer was put at the interface by hand. The potentials have no explicit long-range electrostatics. PET-MAD's energies favour large dipoles more than r²SCAN's do, so it probably exaggerates differences between layers. The slab's free faces can set its gap. The melt's height is fixed by an assumed volume for each oxide, which the added thickness mostly repeats.", "note": "This is one small glass. Its step scatters from glass to glass by 0.6 to 1.2 V, depending on the layer, so only the mean of many is a prediction. A state's shares are of its weight inside VASP's PAW spheres, and another division would give other shares.", "zero_of_the_shifts": "The blank only adds HfO₂ to HfO₂, which should shift nothing, yet its vacuum step lies 0.21 ± 0.05 V from that of the stack with no layer, for an unknown cause. So the zero of these shifts is unsure by about that much, and those from the blank were mostly more negative than the measured ones. This layer's mean shift is negative from the blank and positive from the stack with no layer, so the calculation doesn't show which way it moves a threshold.", "threshold_shift_of_all_cells_V": {"mean": -0.121, "standard_error": 0.069, "cells": 128, "mean_from_the_stack_with_no_layer": 0.092}, "r2SCAN": {"vacuum_step_hafnia_less_silica_eV": -0.999, "slab_gap_eV": 4.274, "highest_filled_state_shares": {"O": 0.91, "Si": 0.0, "Hf": 0.05, "Zr": 0.03, "Yb": 0.01}, "lowest_empty_state_shares": {"O": 0.14, "Si": 0.0, "Hf": 0.86, "Zr": 0.0, "Yb": 0.0}, "threshold_shift_V": -0.597, "largest_force_left_eV_per_angstrom": 0.092, "dopants": {"Yb": {"effective_coordination_number": 5.52, "oxygen_bond_angstrom": 2.226, "share_of_its_oxygens_on_Si": 0.33, "share_of_its_oxygens_on_Hf": 0.75}, "Zr": {"effective_coordination_number": 4.68, "oxygen_bond_angstrom": 2.033, "share_of_its_oxygens_on_Si": 0.55, "share_of_its_oxygens_on_Hf": 0.36}}, "Si_O_Si_bridges": 44, "oxygens_on_one_Si": 8, "O_O_bonds": 0}, "structure_from_the_learned_potentials": {"cell_angstrom": [10.5, 10.5, 28.0], "elements": "O O Si O O O O O O Si Si O Si Si Si O O O Si O O O Si O O O Si Si O O Si O O O Si O Si O O Si O O O O O Si O Si O Si Si O O Si Si Si O O O O O Si O O O O Si Si O O O O Hf O O Hf Hf O O Hf O O O Hf O O O O O O O O O Hf O O O Hf Hf O O Hf O Hf O O Hf O Hf O Hf O O O Hf O Hf Hf O O O O O Hf Hf O Hf Hf Hf Hf O O O O O O Hf O O O O Hf O O O O Zr O Yb O Yb Zr O O O", "tags": "01111011100000101111101111100001011011100010001001100011011011101101010121122121111122211211222211222111122221212111122222112112111111221122222211111111111", "positions_angstrom": [[4.499, 5.243, 8.166], [1.81, 2.695, 10.016], [6.265, 4.056, 11.831], [7.288, 7.469, 12.787], [2.187, 8.57, 14.372], [5.368, 9.921, 7.996], [7.046, 4.941, 12.97], [10.476, 10.454, 9.994], [8.908, 5.934, 11.35], [0.792, 3.009, 8.816], [7.914, 2.068, 6.542], [8.447, 5.785, 8.675], [2.76, 0.124, 5.802], [0.438, 2.083, 6.032], [8.799, 6.718, 9.927], [2.792, 8.955, 5.388], [3.647, 8.718, 12.234], [10.098, 7.743, 9.854], [10.185, 6.579, 15.271], [7.492, 7.694, 10.056], [0.968, 9.014, 11.893], [0.823, 3.657, 5.647], [4.459, 8.615, 10.804], [5.902, 1.09, 10.032], [8.873, 9.108, 11.717], [8.263, 0.783, 10.664], [1.342, 2.738, 11.61], [3.788, 9.513, 8.189], [1.086, 4.467, 8.098], [6.609, 2.054, 5.537], [2.963, 7.455, 6.219], [4.688, 7.212, 10.09], [4.731, 3.863, 5.912], [7.351, 2.963, 11.34], [4.566, 5.602, 9.786], [4.02, 1.155, 5.383], [2.51, 5.25, 12.103], [9.315, 6.12, 13.962], [5.917, 9.152, 11.443], [8.201, 5.135, 7.218], [9.337, 1.757, 5.789], [6.716, 5.608, 6.649], [10.45, 1.913, 11.8], [8.079, 3.522, 7.246], [2.84, 0.066, 7.421], [6.01, 0.874, 8.411], [5.854, 4.946, 10.513], [5.057, 2.26, 6.069], [9.622, 5.495, 6.448], [9.73, 1.361, 10.452], [6.922, 1.403, 11.305], [3.342, 8.028, 7.696], [1.396, 0.926, 5.341], [5.08, 5.308, 6.637], [2.105, 8.337, 12.781], [8.187, 6.075, 12.823], [7.493, 1.018, 7.732], [2.456, 2.11, 12.51], [5.075, 3.174, 12.38], [1.676, 6.366, 6.236], [3.246, 5.201, 10.642], [7.421, 8.428, 11.487], [9.815, 2.661, 9.465], [4.261, 6.503, 5.838], [3.628, 9.56, 9.81], [5.547, 2.936, 15.164], [0.707, 5.04, 6.585], [10.25, 9.076, 10.819], [0.707, 1.94, 7.614], [1.188, 4.33, 11.964], [5.08, 1.998, 7.682], [6.668, 0.769, 12.819], [9.038, 4.727, 21.12], [5.599, 10.497, 18.735], [7.266, 8.022, 16.92], [3.786, 2.14, 22.225], [7.286, 2.141, 22.227], [2.572, 3.074, 15.424], [5.535, 6.089, 22.6], [1.773, 8.885, 16.419], [2.03, 10.146, 19.082], [5.457, 7.58, 18.522], [8.994, 7.47, 18.738], [9.133, 8.847, 17.198], [0.282, 8.864, 20.844], [9.039, 3.285, 22.649], [3.786, 8.863, 20.841], [3.42, 4.887, 13.399], [3.39, 7.582, 16.959], [3.79, 6.141, 20.641], [6.989, 2.453, 17.343], [0.387, 4.163, 17.401], [7.28, 8.862, 20.842], [9.03, 9.976, 21.127], [7.284, 6.143, 20.641], [9.031, 0.841, 22.599], [6.042, 10.208, 15.432], [0.107, 6.041, 18.454], [5.534, 9.979, 21.13], [7.29, 3.613, 20.833], [2.035, 3.282, 22.643], [0.309, 0.875, 18.552], [3.885, 5.104, 16.746], [5.547, 3.805, 16.949], [8.883, 4.95, 19.009], [0.286, 6.143, 20.64], [5.538, 4.729, 21.118], [5.534, 0.844, 22.606], [0.283, 7.386, 22.23], [9.102, 10.107, 19.025], [3.784, 7.387, 22.23], [0.381, 10.279, 16.883], [9.03, 8.531, 22.654], [0.841, 7.776, 17.784], [8.884, 3.793, 17.062], [9.259, 2.172, 18.408], [7.273, 6.468, 18.427], [0.284, 2.14, 22.224], [2.034, 6.087, 22.596], [3.788, 3.611, 20.831], [2.034, 0.84, 22.597], [0.282, 0.892, 20.64], [5.469, 4.998, 18.938], [7.534, 0.91, 18.469], [7.28, 7.387, 22.231], [10.107, 8.211, 15.486], [2.299, 3.657, 17.223], [2.034, 9.974, 21.125], [5.286, 8.767, 16.7], [3.913, 6.286, 18.518], [8.832, 2.877, 15.386], [8.112, 0.091, 16.758], [2.122, 5.239, 18.9], [4.192, 2.64, 17.877], [3.792, 0.892, 20.642], [2.034, 8.53, 22.652], [3.651, 0.781, 18.467], [1.888, 2.048, 18.334], [7.281, 0.893, 20.643], [0.286, 3.612, 20.829], [5.531, 8.534, 22.659], [2.038, 4.726, 21.118], [9.034, 6.089, 22.598], [5.537, 3.287, 22.644], [7.133, 5.06, 16.945], [3.983, 0.598, 13.946], [5.246, 9.768, 13.676], [3.515, 10.086, 16.847], [3.301, 6.39, 14.969], [9.47, 5.953, 16.593], [7.258, 1.563, 15.139], [3.798, 2.624, 13.873], [1.25, 6.187, 15.309], [2.033, 6.757, 12.485], [4.888, 7.992, 14.86]]}, "structure_after_r2SCAN": {"cell_angstrom": [10.5, 10.5, 28.0], "elements": "O O Si O O O O O O Si Si O Si Si Si O O O Si O O O Si O O O Si Si O O Si O O O Si O Si O O Si O O O O O Si O Si O Si Si O O Si Si Si O O O O O Si O O O O Si Si O O O O Hf O O Hf Hf O O Hf O O O Hf O O O O O O O O O Hf O O O Hf Hf O O Hf O Hf O O Hf O Hf O Hf O O O Hf O Hf Hf O O O O O Hf Hf O Hf Hf Hf Hf O O O O O O Hf O O O O Hf O O O O Zr O Yb O Yb Zr O O O", "tags": "01111011100000101111101111100001011011100010001001100011011011101101010121122121111122211211222211222111122221212111122222112112111111221122222211111111111", "positions_angstrom": [[4.499, 5.243, 8.166], [1.797, 2.652, 10.0], [6.223, 4.021, 11.774], [7.271, 7.457, 12.751], [2.149, 8.498, 14.306], [5.368, 9.921, 7.996], [6.949, 4.933, 12.921], [10.432, 10.446, 9.932], [8.834, 5.896, 11.295], [0.792, 3.009, 8.816], [7.914, 2.068, 6.542], [8.447, 5.785, 8.675], [2.76, 0.124, 5.802], [0.438, 2.083, 6.032], [8.781, 6.727, 9.906], [2.792, 8.955, 5.388], [3.624, 8.621, 12.198], [10.086, 7.734, 9.847], [10.157, 6.487, 15.136], [7.485, 7.722, 10.024], [0.966, 9.022, 11.833], [0.823, 3.657, 5.647], [4.443, 8.59, 10.778], [5.867, 1.095, 10.021], [8.859, 9.119, 11.703], [8.22, 0.776, 10.612], [1.303, 2.676, 11.585], [3.788, 9.513, 8.189], [1.086, 4.467, 8.098], [6.609, 2.054, 5.537], [2.963, 7.455, 6.219], [4.684, 7.2, 10.055], [4.731, 3.863, 5.912], [7.355, 2.96, 11.314], [4.542, 5.594, 9.768], [4.02, 1.155, 5.383], [2.462, 5.209, 12.04], [9.297, 6.012, 13.841], [5.894, 9.137, 11.416], [8.201, 5.135, 7.218], [9.337, 1.757, 5.789], [6.716, 5.608, 6.649], [10.398, 1.875, 11.76], [8.079, 3.522, 7.246], [2.84, 0.066, 7.421], [6.01, 0.874, 8.411], [5.831, 4.934, 10.476], [5.057, 2.26, 6.069], [9.622, 5.495, 6.448], [9.687, 1.352, 10.398], [6.894, 1.406, 11.283], [3.342, 8.028, 7.696], [1.396, 0.926, 5.341], [5.08, 5.308, 6.637], [2.068, 8.287, 12.714], [8.124, 6.029, 12.764], [7.493, 1.018, 7.732], [2.414, 1.997, 12.44], [5.033, 3.086, 12.241], [1.676, 6.366, 6.236], [3.2, 5.195, 10.582], [7.408, 8.435, 11.465], [9.798, 2.671, 9.437], [4.261, 6.503, 5.838], [3.609, 9.554, 9.806], [5.496, 2.848, 15.016], [0.707, 5.04, 6.585], [10.229, 9.084, 10.786], [0.707, 1.94, 7.614], [1.155, 4.266, 11.936], [5.08, 1.998, 7.682], [6.655, 0.742, 12.78], [8.956, 4.658, 20.886], [5.517, 10.396, 18.491], [7.202, 7.987, 16.778], [3.704, 2.072, 21.992], [7.204, 2.072, 21.994], [2.468, 2.992, 15.245], [5.453, 6.021, 22.367], [1.729, 8.856, 16.317], [1.946, 10.083, 18.851], [5.401, 7.476, 18.358], [8.936, 7.396, 18.547], [9.083, 8.767, 17.014], [0.2, 8.795, 20.61], [8.957, 3.216, 22.416], [3.704, 8.794, 20.607], [3.412, 4.84, 13.302], [3.314, 7.537, 16.855], [3.708, 6.072, 20.408], [6.916, 2.397, 17.196], [0.303, 4.076, 17.234], [7.198, 8.793, 20.609], [8.948, 9.907, 20.893], [7.202, 6.074, 20.408], [8.949, 0.772, 22.366], [5.955, 10.175, 15.373], [0.04, 5.965, 18.261], [5.452, 9.911, 20.896], [7.208, 3.544, 20.6], [1.953, 3.214, 22.41], [0.228, 0.82, 18.338], [3.828, 5.038, 16.556], [5.481, 3.735, 16.788], [8.803, 4.89, 18.803], [0.204, 6.075, 20.407], [5.456, 4.66, 20.885], [5.452, 0.776, 22.372], [0.201, 7.318, 21.996], [9.032, 10.034, 18.81], [3.702, 7.318, 21.996], [0.294, 10.207, 16.69], [8.948, 8.462, 22.421], [0.744, 7.703, 17.594], [8.801, 3.729, 16.898], [9.179, 2.089, 18.204], [7.219, 6.407, 18.232], [0.202, 2.071, 21.99], [1.952, 6.019, 22.363], [3.706, 3.543, 20.598], [1.952, 0.772, 22.363], [0.2, 0.824, 20.407], [5.391, 4.9, 18.738], [7.47, 0.827, 18.248], [7.198, 7.318, 21.997], [10.042, 8.117, 15.309], [2.21, 3.606, 17.021], [1.952, 9.906, 20.891], [5.221, 8.735, 16.633], [3.852, 6.198, 18.329], [8.736, 2.856, 15.211], [8.087, 0.036, 16.553], [2.054, 5.167, 18.685], [4.102, 2.587, 17.688], [3.71, 0.824, 20.409], [1.952, 8.461, 22.419], [3.562, 0.744, 18.263], [1.804, 1.96, 18.061], [7.199, 0.824, 20.41], [0.204, 3.544, 20.596], [5.449, 8.465, 22.425], [1.956, 4.658, 20.885], [8.952, 6.021, 22.365], [5.455, 3.218, 22.411], [7.051, 5.0, 16.766], [3.943, 0.518, 13.811], [5.207, 9.678, 13.623], [3.445, 10.041, 16.669], [3.257, 6.358, 14.854], [9.399, 5.868, 16.438], [7.221, 1.478, 14.972], [3.768, 2.545, 13.771], [1.215, 6.067, 15.196], [1.958, 6.709, 12.419], [4.845, 7.945, 14.79]]}, "run_times": ["melt and quench of 2 cells with the learned potential PET-MAD, 64 runs (155 atoms): 2,494 to 3,785 s each on 4 vCPUs (AMD EPYC, Intel Xeon).", "r²SCAN relaxation in VASP, 128 runs (155 atoms): 905 to 5,719 s each on 16 vCPUs (AMD EPYC, Intel Xeon).", "HSE06 single point in VASP, 4 runs (155 atoms): 1,157 to 1,692 s each on 16 vCPUs (AMD EPYC, Intel Xeon)."]}